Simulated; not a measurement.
{"formula": "Ca2AgAu", "space_group": "Pmc2_1", "property": "electric field gradients and quadrupole couplings", "method": {"name": "r²SCAN", "program": "dft", "known_error": "These runs use's own PAW data, which differ from the ground state's."}, "notes": ["The gradients are for atoms at rest. Vzz is the tensor's principal value of largest size. A coupling is the size of eQVzz/h, for the isotope's tabulated quadrupole moment Q (Stone, IAEA, INDC(NDS)-0833, 2021). A site's number counts its element's sites in the structure's order.", "Spin–orbit coupling is left out, which can move the gradients at and beside Au. In our tests it moved some heavy elements' by next to nothing, and Bi's in Bi₂Se₃ by over half."], "caution": "Some of these results are doubtful; see the notes after them.", "structure": {"cell": {"a": 4.611, "b": 5.919, "c": 7.569}, "sites": [["Ca", "2a", 0, 0.1085, 0], ["Ca", "2b", 0.5, 0.3777, 0.361], ["Ag", "2a", 0, 0.3899, 0.6457], ["Au", "2b", 0.5, 0.1177, 0.7202]], "relaxed_in": "r²SCAN", "starting_structure": "a calculated one from the Open Quantum Materials Database"}, "values": {"sites": {"Ca1": {"Vzz_1e21_V_per_m2": 1.42, "asymmetry": 0.67, "isotope": "43Ca", "quadrupole_coupling_size_MHz": 1.4, "highest_NQR_line_MHz": 0.286}, "Ca2": {"Vzz_1e21_V_per_m2": -1.35, "asymmetry": 0.26, "isotope": "43Ca", "quadrupole_coupling_size_MHz": 1.33, "highest_NQR_line_MHz": 0.283}, "Ag": {"Vzz_1e21_V_per_m2": 5.18, "asymmetry": 0.91}, "Au": {"Vzz_1e21_V_per_m2": 13.1, "asymmetry": 0.57, "Vzz_axis": "at 88° to its shortest bond (to Ag)", "isotope": "197Au", "quadrupole_coupling_size_MHz": 174, "highest_NQR_line_MHz": 91.6}}}, "ground_state": {"method": "r²SCAN", "program": "dft", "energy_above_hull_meV_per_atom": 0, "magnetic_order": "none"}, "notes_on_the_results": {"notes": ["By Löwdin's projections in the DFT code, Au's d orbitals hold 9.72 electrons, and dxy + dx²−y² − (dxz + dyz)/2 − dz² is −0.01, with z along the axis of Vzz. These counts move charge from anions to cations, so they compare only between sites with like neighbours, and to about 0.03 electron. A positive imbalance makes Vzz more positive, but uneven p orbitals, which aren't counted, often outweigh it.", "The gradient at Au is less sure than the known error says. Those of linear gold(I) were 11 to 38% too small, and those of square-planar gold(III) up to 1.9 mm/s off, most of all where the measured one is near zero.", "At Ca1, Ca2 and Ag, a coarser mesh of k-points may change the gradient by up to a quarter, or by 0.04 × 10²¹ V/m² where it is small.", "Where the asymmetry is near 1, Vzz's sign and axis say little.", "The remaining notes are on the crystal's structure and ground state.", "Learned potentials relaxed some other structures of this formula and put them higher, and DFT didn't calculate them, so one may still be lower."]}, "run_times": {"this_property": ["r²SCAN single point with electric field gradients (8 atoms, 1,872 k-points): 3.7 min on 4 vCPUs (Intel Xeon).", "r²SCAN single point with electric field gradients on a coarser k-mesh as a check (8 atoms, 882 k-points): 2.1 min on 4 vCPUs (Intel Xeon).", "r²SCAN single point (8 atoms, 450 k-points): 46 s on 4 vCPUs (AMD EPYC).", "Together these used 26 vCPU-minutes."]}}